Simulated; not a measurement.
{"formula": "FeIr", "space_group": "Cm", "property": "orbital make-up of the electronic states", "method": {"name": "r²SCAN, with Löwdin's projections of the states", "program": "our DFT code", "known_error": "In our tests on 61 crystals, our DFT code and VASP agreed within 0.05 eV on a centre and 1 point on a share nine times in ten, but another choice of orbitals often changes a share by 10 to 60% of itself, and typically moves a centre by 0.1 eV, or by 0.3 for an early metal's d and 0.7 for a metal's p."}, "notes": ["Our DFT code projects the states on free atoms' orbitals, made orthogonal by Löwdin's method, and our own script averages over energy, so counts and shares are approximate.", "A shell's centre is the mean energy of the middle 80% of its filled states, over all its element's atoms, and its marks are the means around their 10% and 90% points. Its count includes its share of the bonds, so a formally empty shell has one too.", "Energies are from the Fermi level, and states are counted down to −12 eV. A shell may have gaps between its marks, so its centre is a mean and needn't be a level. Weight in a distant band can pull a mark far out, and the centre too.", "Densities of states are of both spins, and are converged to about 5%, except beside narrow peaks and in dips. Those at the Fermi level are averaged over about 0.1 eV, so beside a steep edge they take in its tail.", "The rest of the states lies in shells that aren't named, such as most elements' outer s, or in no orbital, as between the atoms. Most metals' empty p shells aren't projected on, so their neighbours' counts and shares take in part of that weight.", "These states are calculated without spin–orbit coupling, which would split Ir 5d.", "The remaining notes are on the crystal's structure and ground state.", "r²SCAN puts the magnetic metals Cr, Fe and Co too low in energy beside many of their compounds, so one that has been made can seem unstable, most of all where that element is among its competing phases.", "r²SCAN can give a metal moments that are too large, or that the real one lacks, and can choose the wrong order."], "caution": "The crystal's structure or ground state is in some doubt; see the notes after the results.", "structure": {"cell": {"a": 9.568, "b": 2.726, "c": 6.351, "beta": 105.94}, "sites": [["Fe", "2a", 0, 0, 0], ["Fe", "2a", 0.0582, 0, 0.6117], ["Fe", "2a", 0.378, 0, 0.2781], ["Ir", "2a", 0.3398, 0, 0.6686], ["Ir", "2a", 0.6525, 0, 0.3316], ["Ir", "2a", 0.7187, 0, 0.9423]], "relaxed_in": "r²SCAN", "starting_structure": "a calculated one from the Alexandria database"}, "values": {"filled_shells": {"Fe 3d": {"electrons_per_atom": 6.5, "centre_eV": -3.45, "lower_mark_eV": -5.7, "upper_mark_eV": -1.0}, "Ir 5d": {"electrons_per_atom": 8.0, "centre_eV": -3.69, "lower_mark_eV": -6.3, "upper_mark_eV": -1.1}}, "states_at_the_fermi_level_per_eV_per_atom": 0.72, "mean_states_per_eV_per_atom_in_ranges_from_the_fermi_level": {"−1.5 to 0 eV": 0.87, "−0.3 to 0 eV": 0.64, "0 to 0.3 eV": 0.75, "0 to 1.5 eV": 1.17}, "shares_at_the_fermi_level_percent": {"Fe 3d": 51, "Ir 5d": 38, "the rest": 12}, "states_at_the_fermi_level_per_eV_per_atom_of_its_element": {"Fe 3d": 0.73, "Ir 5d": 0.54}}, "ground_state": {"method": "r²SCAN", "program": "our DFT code", "energy_above_hull_meV_per_atom": 109, "magnetic_order": "antiferromagnetic"}, "notes_on_the_results": {"notes": ["Within 1.5 eV of the Fermi level the density of states, per eV and atom and averaged over about 0.1 eV, is highest (1.89) at +1.25 eV. Within 1.5 eV of the Fermi level it is lowest (0.60) at −0.25 eV.", "The remaining notes are on the crystal's structure and ground state.", "The crystal lies 109 meV per atom above another structure of this formula, one built by analogy with a form of FeRh, in space group Pm-3m.", "Against the structure on which the magnetic orders were first compared, the lowest one's relaxation strains the crystal by up to 2.7% and shifts atoms by up to 0.11 Å."]}, "run_times": {"this_property": ["Our DFT code, r²SCAN single point with density of states (12 atoms, 14×14×14 k-mesh, 25×25×25 k-mesh for the density of states, spin-polarised): 30 min on 16 vCPUs (Intel Xeon)."]}}